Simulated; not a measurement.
{"formula": "MgZnSe2", "space_group": "I-42d", "property": "point defect", "of": {"defect": "Zn on Se's site"}, "method": {"name": "r²SCAN+rVV10 supercell at one k-point, searched from several starting structures in PBEsol, corrected for its size, and set against HSE06's band edges", "program": "VASP 6.6.1, with our DFT code for the band edges and the permittivity, and pydefect 0.10.1 for the correction", "known_error": "This sort of defect wasn't checked systematically, but donors' levels deeper than 0.1 eV were 0.4 eV from measured ones on average, and anion vacancies' 0.6 eV; formation energies were 0.5 eV off for Schottky and Frenkel pairs, nearly all in halides, and a like calculation of neutral oxygen vacancies was 0.8 eV off."}, "notes": ["Charges from +4 to −4 were calculated, in a supercell of 48 atoms whose images lie 10.8 Å apart. There, at one mean-value k-point, away from Γ, VASP relaxed 30 defect structures with PBEsol, and then, with r²SCAN+rVV10, the best at each charge that the defect held. A relaxation stops, often at its first step in the second functional, once it is predicted to gain under 4 meV more in the first or 8 meV in the second, and that gain is counted. One that runs out of steps may have up to 50 meV left. The size correction (after Kumagai and Oba) uses a static permittivity of 7.8 to 7.9 by axis.", "The remaining notes are on the crystal's structure and ground state.", "The gap in r²SCAN+rVV10 is typically 20 to 30% too narrow, by our tests."], "caution": "Some of these results are doubtful; see the notes after them.", "values": {"host_band_gap_eV": 3.06, "stable_charges": [4, 2, 1, 0, -1], "further_charges_may_be_stable": true, "transition_levels": [{"charges": "+4/+2", "above_valence_band_eV": 0.14, "below_conduction_band_eV": 2.92}, {"charges": "+2/+1", "above_valence_band_eV": 1.55, "below_conduction_band_eV": 1.51}, {"charges": "+1/0", "above_valence_band_eV": 1.72, "below_conduction_band_eV": 1.34}, {"charges": "0/-1", "above_valence_band_eV": 2.83, "below_conduction_band_eV": 0.23}], "formation_energy_with_fermi_level_at_valence_band_top_eV": {"+4": -0.36, "+3": -0.13, "+2": -0.09, "+1": 1.46, "0": 3.18, "-1": 6.01, "-2": 9.49}, "formation_energy_with_fermi_level_in_mid_gap_eV": 2.97, "growth_for_these_energies": {"favours_the_defect": "most", "chemical_potentials_from_elements_at_0_K_eV": {"Zn": 0.0, "Se": -1.66}, "in_equilibrium_with": ["the phases into which the crystal would decompose, in its place", "elemental Zn", "solid MgSe from the Materials Project"]}, "opposite_growth": {"chemical_potentials_from_elements_at_0_K_eV": {"Zn": -1.59, "Se": -0.07}, "in_equilibrium_with": ["the phases into which the crystal would decompose, in its place", "solid ZnSe from the Materials Project", "solid MgSe₂ from the Materials Project"], "adds_to_formation_energy_eV": 3.18}, "unpaired_electrons": {"+4": 0, "+2": 0, "+1": 1, "0": 0, "-1": 1}, "capture_of_a_carrier": {"charge_before": 1, "captures": "hole", "zero_phonon_line_eV": 1.55, "relaxation_energy_eV": 0.81, "mean_phonon_energy_meV": null, "huang_rhys_factor": null, "classical_barrier_to_nonradiative_capture_eV": null, "emission_peak_if_radiative_eV": 0.74, "emission_width_at_300_K_eV": 0.49}}, "structure": {"cell": {"a": 5.8, "c": 11.514}, "sites": [["Mg", "4a", 0, 0, 0], ["Zn", "4b", 0, 0, 0.5], ["Se", "8d", 0.2657, 0.25, 0.125]], "relaxed_in": "r²SCAN+rVV10", "starting_structure": "a calculated one from the Alexandria database"}, "ground_state": {"method": "r²SCAN+rVV10", "program": "our DFT code", "energy_above_hull_meV_per_atom": 25, "magnetic_order": "none"}, "notes_on_the_results": {"notes": ["Aligned by the mean electrostatic potential, HSE06's valence-band top lies 0.34 eV below r²SCAN+rVV10's, and its conduction-band bottom 0.15 eV above r²SCAN+rVV10's, whose gap is 2.57 eV with the supercell's settings. Unless it is said below, a deep level stays put while those edges move, so its depth changes by that edge's shift.", "The level (+4/+2) takes more than one electron at once, but there the charge +3 lies 0.09 eV higher, so near that a negative U isn't shown.", "At a charge of −1, with one unpaired electron and 53% of the atoms' spin on two Zn and one Mg, it has 2 Zn at 2.33 Å and 2 Mg at 2.65 Å, where Se had 2 Zn at 2.45 Å and 2 Mg at 2.56 Å, and lies 0.4 Å off the site, and one Zn atom has moved 0.7 Å off its site. At a charge of 0, it has 2 Zn at 2.36 Å and 2 Mg at 2.80 Å, where Se had 2 Zn at 2.45 Å and 2 Mg at 2.56 Å, and lies 0.5 Å off the site, and 2 Zn atoms have moved 0.6 to 0.7 Å off their sites. At a charge of +1, with one unpaired electron and 62% of the atoms' spin on three Zn, it has 2 Zn at 2.45 to 2.48 Å and 2 Mg at 3.01 to 3.06 Å, where Se had 2 Zn at 2.45 Å and 2 Mg at 2.56 Å, and lies 0.5 Å off the site. At a charge of +2, it has 1 Zn at 2.61 Å, 3 Se at 2.75 to 2.81 Å and 2 Mg at 2.79 Å, where Se had 2 Zn at 2.45 Å and 2 Mg at 2.56 Å (of which 1 Zn is now 4.91 Å away), and lies 1.9 Å off the site. At a charge of +4, it has 3 Se at 2.35 to 2.38 Å, where Se had 2 Zn at 2.45 Å and 2 Mg at 2.56 Å (of which 2 Mg are now 3.62 to 3.68 Å away and 2 Zn are now 3.59 to 5.77 Å away), and lies 3.0 Å off the site, and 2 Mg atoms have moved 0.7 to 0.8 Å away from the defect's site.", "These energies put the crystal 25 meV per atom above its competing phases of other formulas, which is within the functional's error, so it is taken as level with them, which narrows the chemical potentials' range or fixes them.", "At a charge of +1 the defect can capture a hole from the valence-band top, which frees 1.55 eV. The atoms then rearrange, by 18.8 amu^½ Å in mass-weighted distance, and give 0.81 eV to phonons, so the emission peaks at 0.74 eV. Of that relaxation, 0.22 eV is the correction for the cell's size, mostly for the ions' polarisation beyond it. The motion and its forces are only those within the cell. An atom moves by 1.5 Å or more, so that distance is too long if a like site lies nearer. By the forces that set off that motion, the phonons' mean energy is 18 meV, and so the Huang–Rhys factor is 44. That makes the band 0.29 eV wide at half its height in the cold, and 0.49 eV at 300 K. The two states' parabolas cross 0.17 eV up, which is the classical barrier to capture without light. Any error in HSE06's gap passes into these energies. One pair of parabolas doesn't describe so long a move, so the phonons' energy, the Huang–Rhys factor and the barrier can't be trusted. In our tests in GaN, this method's emission peaks were 0.15 to 0.9 eV too low.", "That near the valence-band top, and at so high a charge, (+4/+2) may not lie in the gap at all, given the error of the correction for the cell's size.", "With the Fermi level at the valence-band top, the formation energy is 13.78 eV at a charge of −3 and 18.46 eV at −4. By these runs those charges are never stable, and in a larger cell the defect may not keep them.", "With the Fermi level less than 0.09 eV above the valence-band top its energy is below zero, so it would form until it had pushed the Fermi level back.", "The size correction reaches 2.6 eV, so the energy at a charge of +4 is less sure. The level (+4/+2) lies inside r²SCAN's own valence band, and would leave the gap if it moved with that edge to HSE06's. The charge +1 is stable by only 0.08 eV, which is within this method's error, so it may not be stable at all. At a charge of +4 it has moved so far that it is really an interstitial beside a vacancy. Only the nearest neighbours are listed, so longer bonds may be left out. HSE06 often makes so wide a gap too narrow, by a few tenths of an eV or, in the widest, by over 2 eV, so levels may lie further from one edge or both than is given, and one just inside the true gap may be missed. The edges' error also passes into the formation energies of charged states, and of those with a shallow or localised carrier.", "Another form of this crystal is 1 meV per atom lower, so this one may be unstable to a distortion that this supercell can't hold."]}, "run_times": {"this_property": ["Our DFT code, r²SCAN single point, 2 runs (8 atoms): 7 s (75 k-points) and 12 s (200 k-points) on 4 vCPUs (AMD EPYC).", "Our DFT code, r²SCAN single point with band energies, 3 runs (8 atoms): from 9 s (75 k-points, bands at 3 k-points) to 16 s (75 k-points, bands at 49 k-points) on 4 vCPUs (AMD EPYC), summing to 34 s.", "Our DFT code, HSE06 single point (8 atoms, 75 k-points): 32 s on 16 vCPUs (AMD EPYC).", "Our DFT code, r²SCAN DFPT Γ-point phonons, permittivity and Born charges with their ground state (8 atoms, 75 k-points, further k-points of its own for the field's response): 28 s on 16 vCPUs (AMD EPYC).", "pydefect, finite-size charge corrections, 36 runs: 2 to 4 s each on 4 vCPUs, summing to 1.7 min.", "Its runs, timed or not, include those on the perfect crystal, and any on an element, but not those behind its hull of competing phases."]}}